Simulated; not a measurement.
{"formula": "Sc3Zn2Al2", "space_group": "C2/m", "property": "optical response and colour of a metal", "method": {"name": "r²SCAN", "program": "dft", "known_error": "In our tests on 21 metals, its reflectance near 633 nm missed the measured one by 4 percentage points in the median, but by 19 to 28 in copper, TiN and AuAl₂, and in an earlier test by 38 in VN."}, "notes": ["The spectrum is that of independent particles, without local fields or spin–orbit coupling. The free electrons' damping isn't calculated, but taken as 0.1 eV. The transitions between bands are smeared by 0.1 eV, and their lifetimes, which would smooth peaks and dips, are left out.", "A reflectance is a flat surface's at normal incidence, and the colour is that of its mirror reflection in daylight. They and ε are means over polarisations. The film is free-standing and has that mean ε, and the sunlight is AM1.5G. The sphere is far smaller than the wavelength, and a value for a range is a mean over photon energy.", "The lowest plasmon is taken as the first energy at which ε₁ rises through zero with an ε₂ under 2, or under 5 if that zero is sharp. The strongest peak of energy loss can lie far higher. Over 8 eV ε₁ often grazes zero, so the plasmon can be many eV wide, and another zero could have counted. Its energy hasn't been tested against measurement."], "values": {"unscreened_plasma_energy_of_free_electrons_eV": 2.84, "least_unscreened_plasma_energy_over_polarisations_eV": 2.67, "polarisation_of_plasmon_and_onset": "in the direction in which the crystal conducts best", "lowest_plasmon_eV": 13.99, "interband_onset_eV": null, "reflectance_percent": {"450 nm": 54, "550 nm": 52, "633 nm": 55, "650 nm": 55}, "permittivity_at_633_nm": {"ε1": 0.72, "ε2": 22}, "interband_ε2": {"0.5 eV": 49, "0.75 eV": 41, "1 eV": 36, "1.25 eV": 31, "1.5 eV": 25, "2 eV": 21, "3 eV": 14, "5 eV": 8.0}, "colour_CIELAB": {"L*": 78, "a*": 1, "b*": -1, "C*": 1}, "sunlight_absorbed_by_an_opaque_piece_percent": 44, "daylight_through_a_10_nm_film_percent": 23, "width_of_hyperbolic_range_eV": 0.0, "absorption_of_a_small_sphere_in_water_um2_per_um3": {"400 to 700 nm": 14, "700 to 1350 nm": 4.9}, "mean_interband_ε2_from_800_to_2500_nm": 36}, "structure": {"cell": {"a": 9.608, "b": 4.508, "c": 5.92, "beta": 94.91}, "sites": [["Sc", "2a", 0, 0, 0], ["Sc", "4i", 0.3787, 0, 0.2945], ["Zn", "4i", 0.1157, 0, 0.4378], ["Al", "4i", 0.3147, 0, 0.7972]], "relaxed_in": "r²SCAN", "starting_structure": "a calculated one from the Alexandria database"}, "ground_state": {"method": "r²SCAN", "program": "dft", "energy_above_hull_meV_per_atom": 68, "magnetic_order": "none"}, "notes_on_the_results": {"notes": ["The free electrons' plasma energy is 2.84 eV (3.0 along a, 2.8 perpendicular to the ab plane and 2.7 along b). The plasmon is given for light polarised in the direction in which the crystal conducts best. That polarisation's ε₁ first rises through zero at 0.38 eV, but with an ε₂ of 59 that is too damped to count as a plasmon. The lowest zero that is sharp, or has little loss, is the plasmon at 13.99 eV.", "Up to 8 eV, the mean ε₂ of the transitions between bands has local peaks of 52 at 0.4 eV and 10 at 5.4 eV. For light polarised in the direction in which the crystal conducts best, the ε₂ of the transitions between bands is already over 1 at 0.3 eV, the lowest energy that is looked at, so no onset is given. A clear window, in which it stays under 1 just above the plasmon, is looked for only where the plasmon lies under 5 eV.", "At 633 nm, by axis, ε is −2.6 + 24i at 47° from c, 0.09 + 21i at 42° from a and 4.7 + 20i along b. Depending on the polarisation, the reflectance runs from 51 to 58%, a contrast of 8 points by the unrounded values.", "Between 0.5 and 5 eV, a small sphere of it in water absorbs with its most prominent peak at 4.64 eV, where its cross-section for each volume is 61 μm² per μm³ and ε is −2.2 + 7.4i for the polarisation that absorbs most. The sphere's plasmon needs ε₁ near −3.5 and a small ε₂.", "From 1.71 eV to 2.71 eV, ε₁ is negative for one polarisation and positive for another, and that is the widest of several such stretches. But to count as hyperbolic it has to be larger in size than ε₂ in both, and no such range is 0.05 eV wide. Within that stretch it comes nearest at 2.37 eV, where ε is −3.1 + 19i at 30° from c and 3.3 + 21i along b."]}, "run_times": {"this_property": ["r²SCAN single point with independent-particle optics (7 atoms, 480 k-points, 240-point k-mesh for the optics, 85 bands, k·p interpolation between the k-points): 69 s on 4 vCPUs (AMD EPYC)."]}}